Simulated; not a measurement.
{"formula": "SrIn2S4", "space_group": "Fddd", "property": "Bader charges", "method": {"name": "r²SCAN+rVV10, with Bader's analysis of the density", "program": "our DFT code", "known_error": "In our tests on over 100 crystals, our DFT code's and VASP's mean charges of an element differed by 0.01 e in the median, and by about 0.3 e at most, in perchlorates, where our DFT code's match a calculation with all the electrons."}, "notes": ["A Bader charge is not an oxidation state: in a salt it's usually smaller, and in an alloy it also counts how the atoms share the space.", "Our own script averages the atoms' charges, and gives any maximum of the density on a bond between two like atoms of a non-metal or metalloid to those atoms.", "The remaining notes are on the crystal's structure and ground state.", "The gap in r²SCAN+rVV10 is typically 20 to 30% too narrow, by our tests."], "values": {"mean_charges_e": {"Sr": 1.59, "In": 1.34, "S": -1.06}, "mean_basin_volumes_Å3": {"Sr": 19.3, "In": 18.0, "S": 30.7}}, "structure": {"origin_choice": 2, "cell": {"a": 13.066, "b": 20.901, "c": 21.098}, "sites": [["Sr", "8a", 0.125, 0.125, 0.125], ["Sr", "8b", 0.125, 0.125, 0.625], ["Sr", "16f", 0.125, 0.3717, 0.125], ["In", "32h", 0.0911, 0, 0.9464], ["In", "32h", 0.1242, 0.2507, 0.488], ["S", "32h", -0.0011, 0.0895, 0.9997], ["S", "32h", 0.006, 0.0016, 0.1565], ["S", "32h", 0.0014, 0.0888, 0.5], ["S", "32h", 0.0182, -0.0014, 0.6628]], "relaxed_in": "r²SCAN+rVV10", "starting_structure": "a measured one from the Crystallography Open Database"}, "ground_state": {"method": "r²SCAN+rVV10", "program": "our DFT code", "energy_above_hull_meV_per_atom": 0, "magnetic_order": "none"}, "run_times": {"this_property": ["Our DFT code, r²SCAN+rVV10 single point with Bader charges (56 atoms, 3×3×3 k-mesh): 57 s on 16 vCPUs (AMD EPYC)."]}}